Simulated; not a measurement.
{"formula": "BaAu5Si2", "space_group": "Pnma", "property": "Bader charges", "method": {"name": "r²SCAN, with Bader's analysis of the density", "program": "our DFT code", "known_error": "In our tests on over 100 crystals, our DFT code's and VASP's mean charges of an element differed by 0.01 e in the median, and by about 0.3 e at most, in perchlorates, where our DFT code's match a calculation with all the electrons."}, "notes": ["Sites are numbered by element in the order of the structure's list, and are given only where an element's atoms differ by 0.05 e or more.", "A Bader charge is not an oxidation state: in a salt it's usually smaller, and in an alloy it also counts how the atoms share the space.", "Our own script averages the atoms' charges, and gives any maximum of the density on a bond between two like atoms of a non-metal or metalloid to those atoms.", "Electrons between the atoms, as in an electride, count as an atom's unless the density has a maximum there.", "The values leave out spin–orbit coupling."], "values": {"mean_charges_e": {"Ba": 1.43, "Au": -0.64, "Si": 0.88}, "charges_of_unlike_sites_e": {"Au1": -0.69, "Au2": -0.62, "Au3": -0.62, "Si1": 0.83, "Si2": 0.92}, "mean_basin_volumes_Å3": {"Ba": 25.1, "Au": 23.4, "Si": 12.8}}, "structure": {"cell": {"a": 8.974, "b": 6.929, "c": 10.781}, "sites": [["Ba", "4c", 0.2076, 0.25, 0.1007], ["Au", "4c", 0.3395, 0.25, 0.6579], ["Au", "8d", 0.0808, 0.0451, 0.3898], ["Au", "8d", 0.1108, 0.0374, 0.8243], ["Si", "4c", 0.064, 0.25, 0.6276], ["Si", "4c", 0.3112, 0.25, 0.4345]], "relaxed_in": "r²SCAN", "starting_structure": "a calculated one from the Materials Cloud three-dimensional crystals database, as copied in the data set Massive Atomic Diversity"}, "ground_state": {"method": "r²SCAN", "program": "our DFT code", "energy_above_hull_meV_per_atom": 0, "magnetic_order": "none"}, "run_times": {"this_property": ["Our DFT code, r²SCAN single point with Bader charges (32 atoms, 144 k-points): 76 s on 16 vCPUs (AMD EPYC)."]}}